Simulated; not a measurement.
{"formula": "CaMn3O5", "space_group": "P2_1/m", "property": "effective masses", "method": {"name": "r²SCAN+U without spin–orbit coupling or phonons, as the bare bands' conductivity masses, averaged over each edge's carriers at 300 K", "program": "The DFT code and BoltzTraP2 26.3.1", "known_error": "Our tests don't cover masses that fail their checks, or that are from a gap under 0.1 eV."}, "notes": ["These masses can depend strongly on the U, and with the same U two codes differed by a quarter in one of our tests. Real carriers in such a crystal may hop as small polarons, which are left out.", "The remaining notes are on the crystal's structure and ground state.", "In our tests on oxides, the gap in r²SCAN with a U missed measured ones by 0.5 eV on average, and was about as often too wide as too narrow.", "r²SCAN+U can choose the wrong magnetic order, or give one to a crystal that really has none.", "With a U, an order of the d orbitals can distort a crystal far more than it really does."], "caution": "Some of these results are doubtful; see the notes after them.", "values": {"electron_mass_mₑ": null, "hole_mass_mₑ": null}, "structure": {"cell": {"a": 3.13, "b": 12.531, "c": 5.258, "beta": 106.34}, "sites": [["Ca", "2e", 0.4585, 0.25, 0.9389], ["Mn", "2a", 0, 0, 0], ["Mn", "4f", 0.2892, 0.6085, 0.5482], ["O", "2e", 0.8017, 0.25, 0.6025], ["O", "4f", 0.0547, 0.1342, 0.1735], ["O", "4f", 0.4336, 0.0464, 0.7313]], "relaxed_in": "r²SCAN+U (U = 1.7 eV on Mn)", "starting_structure": "a calculated one from the Open Quantum Materials Database"}, "ground_state": {"method": "r²SCAN+U", "program": "dft", "energy_above_hull_meV_per_atom": 33, "magnetic_order": "antiferromagnetic"}, "notes_on_the_results": {"notes": ["Carrier masses, by BoltzTraP2 on the DFT code's bands in r²SCAN+U without spin–orbit coupling, whose gap is 0.07 eV. They are averaged over the carriers in all of a band edge's valleys at 300 K, with one relaxation time. The figures in these notes are only a guide, and aren't given as values.", "Electrons: 0.29 mₑ along b, 1.04 at 9° from [10−1] and 11.4 at 20° from [101], with a harmonic mean of 0.67. Their density-of-states mass, with all bands and valleys, is 1.97 mₑ. At the edge's own wavevector, the next band of its spin lies 0.68 eV higher. Among the states within 0.1 eV of the edge, that vertical distance falls to about 0.48 eV.", "Holes: 0.91 mₑ at 12° from [10−1], 2.08 along b and 7.53 at 18° from [101], with a harmonic mean of 1.76. Their density-of-states mass, with all bands and valleys, is 2.95 mₑ. At the edge's own wavevector, the next band of its spin lies 0.28 eV lower. Among the states within 0.1 eV of the edge, that vertical distance falls to about 0.02 eV.", "The magnetic cell is twice as large as the crystal's primitive cell. That folds the bands, so the next band can be the same one, brought from another wavevector.", "With a gap under 0.1 eV the masses are unsure, since a slight error in the levels could close it, or change a light mass greatly.", "The remaining notes are on the crystal's structure and ground state.", "The crystal's relaxation began in space group Cmcm with 18 atoms in the primitive cell, and didn't keep that symmetry.", "Against the structure on which the magnetic orders were first compared, the lowest one's relaxation strains the crystal by up to 1.2% and shifts atoms by up to 0.22 Å."]}, "run_times": {"this_property": ["r²SCAN+U single point with band energies, 7 runs (36 atoms, 240 k-points, spin-polarised): from 51 s (bands at 2 k-points) to 4.0 min (bands at 320 k-points) on 16 vCPUs (AMD EPYC), summing to 20 min.", "BoltzTraP2, band interpolation and Boltzmann transport (36 atoms, 8 bands, 782 irreducible k-points): 39 s on 4 vCPUs (AMD EPYC).", "Together these used 5.4 vCPU-hours."]}}